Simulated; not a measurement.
{"formula": "RbUO3Br", "space_group": "P2_1/m", "property": "spin–orbit splittings at the band edges", "method": {"name": "r²SCAN with spin–orbit coupling", "program": "dft", "known_error": "In our tests on 11 semiconductors with no atom heavier than tellurium, r²SCAN's split-off energies were typically 5% under the measured ones (in Carrier and Wei, arXiv:cond-mat/0403409), while its gaps are usually too narrow, and its spin splittings have had only one test against measurement (Sakano et al., arXiv:1205.3005)."}, "notes": ["The bands, and so the gap, were made self-consistent with spin–orbit coupling, with no atom moved.", "The crystal has an inversion, which with time reversal keeps every level twofold, so no band's spins are split.", "Coordinates of k are in the reciprocal axes of the conventional cell.", "The remaining notes are on the crystal's structure and ground state.", "Where empty 5f levels set the gap, that in r²SCAN can be far narrower than a hybrid functional's, and we haven't tested it against measurement.", "With spin–orbit coupling a gap in r²SCAN is usually too narrow, so it needn't be nearer the real one than the gap without."], "structure": {"cell": {"a": 7.366, "b": 4.17, "c": 9.058, "beta": 104.08}, "sites": [["Rb", "2e", 0.1319, 0.25, 0.2419], ["U", "2e", 0.3943, 0.25, 0.8331], ["O", "2e", 0.1645, 0.25, 0.8765], ["O", "2e", 0.548, 0.25, 0.0823], ["O", "2e", 0.6148, 0.25, 0.7777], ["Br", "2e", 0.7575, 0.25, 0.4224]], "relaxed_in": "r²SCAN", "starting_structure": "a calculated one, made by putting other elements into a structure from the Materials Project or the Crystallography Open Database and relaxing it with the learned potential PET-OMat"}, "values": {"r²SCAN_gap_without_the_coupling_eV": 2.11, "r²SCAN_gap_with_the_coupling_eV": 1.63, "valence_top_at": "Γ", "conduction_bottom_at": "near k = (0.25, 0, −0.17)", "valence_spin_splitting_meV": 0, "valence_spin_splitting_coefficient_α_eV_Å": 0, "conduction_spin_splitting_meV": 0, "conduction_spin_splitting_coefficient_α_eV_Å": 0}, "ground_state": {"method": "r²SCAN", "program": "dft", "energy_above_hull_meV_per_atom": 0, "magnetic_order": "none"}, "notes_on_the_results": {"notes": ["Without the coupling, neither edge is a threefold level that lies clear of the other bands, so no split-off energy is given."]}, "run_times": {"this_property": ["r²SCAN+SOC single point with band energies (12 atoms, 36 k-points, with a search for the band edges over many further k-points): 17 s on 16 vCPUs (Intel Xeon)."]}}